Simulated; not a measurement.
{"formula": "Ca3Mg4Ge4", "space_group": "Immm", "property": "orbital make-up of the electronic states", "method": {"name": "r²SCAN, with Löwdin's projections of the states", "program": "our DFT code", "known_error": "In our tests on 61 crystals, our DFT code and VASP agreed within 0.05 eV on a centre and 1 point on a share nine times in ten, but another choice of orbitals often changes a share by 10 to 60% of itself, and typically moves a centre by 0.1 eV, or by 0.3 for an early metal's d and 0.7 for a metal's p."}, "notes": ["Our DFT code projects the states on free atoms' orbitals, made orthogonal by Löwdin's method, and our own script averages over energy, so counts and shares are approximate.", "A shell's centre is the mean energy of the middle 80% of its filled states, over all its element's atoms, and its marks are the means around their 10% and 90% points. Its count includes its share of the bonds, so a formally empty shell has one too.", "Energies are from the Fermi level, and states are counted down to −17 eV. A shell may have gaps between its marks, so its centre is a mean and needn't be a level. Weight in a distant band can pull a mark far out, and the centre too.", "Densities of states are of both spins, and are converged to about 5%, except beside narrow peaks and in dips. Those at the Fermi level are averaged over about 0.1 eV, so beside a steep edge they take in its tail.", "The rest of the states lies in shells that aren't named, such as most elements' outer s, or in no orbital, as between the atoms. Most metals' empty p shells aren't projected on, so their neighbours' counts and shares take in part of that weight.", "The empty d shell of Ca is projected on for the shares, and not for the counts.", "The d shell of Ca is wide enough to take in part of the neighbours' states, so its weight at the Fermi level can be too high."], "structure": {"cell": {"a": 4.483, "b": 7.336, "c": 14.952}, "sites": [["Ca", "2a", 0, 0, 0], ["Ca", "4j", 0.5, 0, 0.3866], ["Mg", "8l", 0, 0.2985, 0.3281], ["Ge", "4h", 0, 0.1806, 0.5], ["Ge", "4i", 0, 0, 0.2173]], "relaxed_in": "r²SCAN", "starting_structure": "a calculated one from the Alexandria database"}, "values": {"filled_shells": {"Ge 4s": {"electrons_per_atom": 1.7, "centre_eV": -8.68, "lower_mark_eV": -9.8, "upper_mark_eV": -5.4}, "Ge 4p": {"electrons_per_atom": 4.3, "centre_eV": -2.42, "lower_mark_eV": -4.5, "upper_mark_eV": -1.0}}, "states_at_the_fermi_level_per_eV_per_atom": 0.11, "mean_states_per_eV_per_atom_in_ranges_from_the_fermi_level": {"−1.5 to 0 eV": 0.31, "−0.3 to 0 eV": 0.089, "0 to 0.3 eV": 0.11, "0 to 1.5 eV": 0.34}, "shares_at_the_fermi_level_percent": {"Ge 4p": 47, "Ca 3d": 34, "Ge 4s": 5, "the rest": 14}, "states_at_the_fermi_level_per_eV_per_atom_of_its_element": {"Ca 3d": 0.14, "Ge 4s": 0.014, "Ge 4p": 0.14}}, "ground_state": {"method": "r²SCAN", "program": "our DFT code", "energy_above_hull_meV_per_atom": 19, "magnetic_order": "none"}, "notes_on_the_results": {"notes": ["Within 1.5 eV of the Fermi level the density of states, per eV and atom and averaged over about 0.1 eV, is highest (0.68) at the upper end of that range. Within 1.5 eV of the Fermi level it is lowest (0.085) at −0.15 eV."]}, "run_times": {"this_property": ["Our DFT code, r²SCAN single point with density of states, 2 runs (11 atoms, 8×8×8 k-mesh, 15×15×15 k-mesh for the density of states): 45 to 54 s each on 16 vCPUs (AMD EPYC).", "Of these, the runs added for the analysis of the shells (methods run: r²SCAN) used 12 vCPU-minutes.", "Of these, the runs added for the analysis of the Fermi level (methods run: r²SCAN) used 14 vCPU-minutes.", "A calculation may also rest on runs that weren't added for it."]}}